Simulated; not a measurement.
{"material": "amorphous Si₇₂Y₂₈ oxynitride with 10% N", "family": "silicate glasses and oxynitrides", "design": {"base": "Si", "second": "Y", "second_percent": 28, "third": null, "third_percent": 0, "fourth": null, "fourth_percent": 0, "nitrogen": 10}, "nominal_atomic_percent": {"N": 6.39, "O": 57.53, "Si": 25.98, "Y": 10.1}, "method": "One cell of this glass, which learned potentials quenched from the melt and DFT then relaxed. One cell's values scatter about the glass's. Springs kept the hot anions from pairing. So fast a quench leaves more disorder than a real glass has, and the composition may really crystallise or unmix. VASP then calculated the cells in r²SCAN+rVV10 at one k-point, without spin. A cell counts as relaxed if no force is over 0.15 eV/Å. A learned potential proposes how the ions follow a strain or a field, and directions in which it slides are pinned. That can leave one cell's modulus a fifth too high. The moduli are Voigt's averages, an upper bound. Neighbours are counted within 1.32 times the cation's usual distance to its three nearest anions, and their means are over the cations. The mean bond length averages each kind of bond's median. The formation energy is from the elements' crystals and molecules, whose runs had their own cutoff and k-meshes, with no correction. The electrons' responses are plain r²SCAN's. The spectrum is of independent electrons on a finer mesh, with the empty bands raised by HSE06's shift. Tauc's line is fitted where α is 30,000 to 200,000 per cm, and no gap is given where it ends well below the cells' lowest transitions. The index is at 633 nm, from ε∞ in a finite field, with that spectrum's dispersion.", "check_against_measurements": {"summary": "Against measurements on dense films and bulk glasses of oxides and oxynitrides, this method's mean error, and its root-mean-square error in a change, were: density 1% low and 5% (45 cases); Young's modulus 18% low and 21% (29 cases); index 1% high and 3% (34 cases); dielectric constant κ 3% low and 37% (76 cases); Tauc gap 13% low and 23% (31 cases, and 1 with no value). Over amorphous materials of all sorts, they were 1% high and 2% for 50 bond lengths, and 1% high and 13% for 53 coordination numbers. No formation energy or thermal conductivity was compared.", "properties": {"density": {"bar": "met", "least_change_taken_as_resolved": "12%"}, "Young's modulus": {"bar": "missed, with an error in a change of 21% (23% among films), against a bar of 11% and 64% for predicting no change", "least_change_taken_as_resolved": "26%"}, "refractive index": {"bar": "missed, with an error in a change of 4.1% among films, against a bar of 3.5% and 19% for predicting no change", "least_change_taken_as_resolved": "7%"}, "dielectric constant κ": {"bar": "missed, with an error in a change of 37% (45% among films), against a bar of 15% and 90% for predicting no change", "least_change_taken_as_resolved": "57%"}, "Tauc gap": {"bar": "missed, with an error in a change of 23%, against a bar of 9% and 39% for predicting no change", "least_change_taken_as_resolved": "26%"}, "mean bond length": {"bar": "missed, with an error in a change of 2.7% among films, against a bar of 2% and 22% for predicting no change", "least_change_taken_as_resolved": "4%"}, "mean coordination number": {"bar": "missed, with an error in a change of 13% (15% among films), against a bar of 10% and 69% for predicting no change", "least_change_taken_as_resolved": "17%"}}}, "atoms_in_the_cell": {"N": 7, "O": 57, "Si": 27, "Y": 9}, "density_g_per_cm3": 3.243, "youngs_modulus_gpa": 88.023, "mean_coordination": 4.583, "mean_bond_length_angstrom": 1.894, "formation_energy_ev_per_atom": -2.92, "bulk_modulus_gpa": 53.027, "shear_modulus_gpa": 35.977, "failures": [], "structure_from_the_learned_potential": {"cubic_cell_side_angstrom": 10.979, "positions_angstrom": {"N": [[10.838, 3.125, 6.836], [1.726, 8.854, 7.694], [5.988, 4.467, 9.284], [0.899, 10.434, 3.47], [8.228, 6.041, 3.04], [4.138, 5.23, 0.078], [4.52, 5.382, 6.061]], "O": [[2.154, 5.497, 2.767], [1.97, 9.956, 0.194], [5.212, 7.772, 10.524], [2.497, 2.892, 5.795], [7.854, 2.426, 0.304], [3.32, 0.096, 2.176], [5.688, 3.506, 1.074], [3.226, 2.504, 8.542], [8.817, 10.562, 3.176], [9.353, 9.01, 10.225], [9.852, 6.296, 0.846], [6.146, 7.628, 5.366], [0.239, 8.438, 5.33], [10.521, 1.941, 4.377], [3.281, 6.854, 9.079], [10.908, 3.939, 2.706], [4.672, 1.387, 6.327], [0.861, 2.866, 9.561], [6.939, 8.067, 1.762], [6.57, 9.634, 3.566], [4.149, 7.871, 6.889], [1.602, 4.611, 7.658], [4.07, 9.423, 8.881], [4.669, 10.368, 0.162], [10.228, 4.879, 9.059], [6.259, 1.261, 2.237], [0.697, 8.385, 1.673], [2.818, 1.427, 10.931], [10.485, 1.465, 1.659], [6.247, 3.463, 6.847], [1.731, 2.091, 2.934], [8.104, 2.893, 8.59], [6.258, 10.419, 5.877], [6.923, 5.717, 0.583], [5.081, 3.204, 4.274], [10.811, 6.477, 3.407], [5.47, 5.978, 2.746], [10.753, 10.16, 7.182], [7.781, 3.301, 2.783], [8.607, 0.491, 9.689], [2.952, 7.597, 0.728], [8.375, 8.826, 5.464], [7.908, 5.482, 7.563], [10.114, 7.42, 7.45], [6.924, 4.933, 4.88], [3.542, 7.565, 4.428], [9.25, 8.403, 2.484], [9.203, 4.135, 4.909], [0.877, 7.708, 10.06], [7.938, 10.246, 0.956], [2.053, 0.421, 6.625], [8.588, 1.572, 5.977], [6.217, 1.347, 9.303], [6.741, 9.596, 9.578], [1.409, 0.432, 9.054], [0.996, 4.876, 5.014], [3.228, 0.709, 4.485]], "Si": [[8.048, 4.516, 3.775], [1.288, 3.866, 6.215], [6.806, 6.494, 2.033], [6.818, 9.117, 5.122], [7.15, 4.196, 8.137], [7.654, 1.827, 9.806], [2.135, 1.842, 9.499], [1.567, 8.346, 0.335], [2.139, 0.523, 3.252], [1.305, 10.529, 7.743], [9.689, 2.694, 5.626], [5.568, 4.217, 5.462], [6.92, 2.545, 1.615], [7.811, 9.376, 2.394], [0.766, 5.12, 3.417], [5.772, 4.753, 10.899], [9.598, 6.808, 2.296], [3.897, 6.819, 10.656], [8.139, 10.016, 10.317], [4.542, 7.026, 5.563], [0.224, 3.854, 8.432], [0.195, 8.502, 6.939], [3.131, 1.417, 5.987], [5.219, 9.317, 10.043], [0.101, 2.329, 2.822], [3.247, 8.233, 8.128], [3.216, 10.95, 0.554]], "Y": [[5.421, 0.72, 4.048], [8.542, 6.625, 5.923], [4.036, 4.514, 2.434], [10.407, 10.297, 1.544], [3.908, 4.565, 8.317], [6.624, 1.186, 7.227], [10.015, 10.546, 4.904], [1.623, 8.151, 3.655], [9.921, 6.881, 9.777]]}}, "structure_relaxed_by_dft": {"cubic_cell_side_angstrom": 10.957, "positions_angstrom": {"N": [[10.81, 3.111, 6.826], [1.734, 8.837, 7.652], [5.98, 4.463, 9.259], [0.906, 10.422, 3.445], [8.204, 6.035, 3.028], [4.123, 5.206, 0.084], [4.501, 5.361, 6.027]], "O": [[2.151, 5.521, 2.78], [1.961, 9.951, 0.259], [5.206, 7.744, 10.492], [2.499, 2.912, 5.785], [7.86, 2.434, 0.301], [3.359, 0.14, 2.199], [5.683, 3.493, 1.078], [3.213, 2.488, 8.512], [8.797, 10.57, 3.154], [9.333, 8.982, 10.191], [9.85, 6.284, 0.847], [6.155, 7.593, 5.35], [0.239, 8.421, 5.306], [10.509, 1.947, 4.364], [3.276, 6.831, 9.051], [10.884, 3.948, 2.704], [4.655, 1.372, 6.343], [0.853, 2.842, 9.552], [6.916, 8.057, 1.76], [6.559, 9.617, 3.563], [4.182, 7.847, 6.883], [1.581, 4.608, 7.664], [4.05, 9.411, 8.869], [4.67, 10.334, 0.176], [10.183, 4.85, 9.056], [6.257, 1.237, 2.227], [0.672, 8.336, 1.67], [2.828, 1.433, 10.921], [10.466, 1.471, 1.644], [6.225, 3.448, 6.828], [1.739, 2.107, 2.922], [8.092, 2.882, 8.555], [6.243, 10.38, 5.881], [6.9, 5.709, 0.583], [5.073, 3.164, 4.257], [10.768, 6.474, 3.422], [5.443, 5.954, 2.751], [10.708, 10.122, 7.184], [7.78, 3.278, 2.783], [8.6, 0.489, 9.653], [2.947, 7.585, 0.721], [8.376, 8.809, 5.442], [7.889, 5.467, 7.521], [10.103, 7.378, 7.427], [6.904, 4.909, 4.857], [3.558, 7.586, 4.42], [9.226, 8.402, 2.482], [9.187, 4.131, 4.901], [0.878, 7.722, 10.022], [7.902, 10.228, 0.935], [1.989, 0.464, 6.619], [8.558, 1.561, 5.951], [6.203, 1.355, 9.303], [6.726, 9.579, 9.529], [1.42, 0.401, 9.063], [0.984, 4.892, 5.021], [3.207, 0.722, 4.503]], "Si": [[8.034, 4.508, 3.759], [1.278, 3.869, 6.212], [6.776, 6.484, 2.033], [6.812, 9.089, 5.115], [7.134, 4.184, 8.107], [7.655, 1.83, 9.784], [2.132, 1.826, 9.488], [1.559, 8.331, 0.341], [2.144, 0.539, 3.257], [1.284, 10.503, 7.733], [9.666, 2.687, 5.612], [5.552, 4.193, 5.439], [6.916, 2.528, 1.611], [7.792, 9.375, 2.382], [0.758, 5.129, 3.421], [5.755, 4.735, 10.876], [9.578, 6.809, 2.292], [3.886, 6.793, 10.631], [8.123, 9.995, 10.281], [4.548, 7.005, 5.545], [0.207, 3.828, 8.427], [0.199, 8.472, 6.916], [3.113, 1.428, 6.006], [5.21, 9.293, 10.019], [0.104, 2.336, 2.81], [3.249, 8.212, 8.099], [3.228, 10.938, 0.578]], "Y": [[5.394, 0.707, 4.03], [8.544, 6.606, 5.894], [4.01, 4.485, 2.434], [10.397, 10.286, 1.523], [3.906, 4.553, 8.283], [6.613, 1.16, 7.22], [9.998, 10.529, 4.885], [1.636, 8.136, 3.644], [9.901, 6.859, 9.756]]}}, "run_times": ["melt and quench on the learned potential PET-MAD-S 1.6 (with VASP's single points, to correct its pressure), 6 runs (97 to 102 atoms): 4,590 to 4,998 s each on 4 vCPUs (AMD EPYC).", "r²SCAN+rVV10 relaxation in VASP, 6 runs (97 to 102 atoms): 293 to 845 s each on 16 vCPUs (AMD EPYC).", "r²SCAN response to a field in VASP, 4 runs (97 to 102 atoms): 978 to 2,554 s each on 16 vCPUs (AMD EPYC, Intel Xeon).", "r²SCAN+rVV10 force constants in VASP, 4 runs (97 to 102 atoms): 621 to 812 s each on 16 vCPUs (AMD EPYC).", "r²SCAN+rVV10 elastic constants in VASP, 6 runs (97 to 102 atoms): 613 to 1,175 s each on 16 vCPUs (AMD EPYC, Intel Xeon).", "HSE06 levels in VASP, 4 runs (97 to 102 atoms): 125 to 207 s each on 16 vCPUs (AMD EPYC, Intel Xeon).", "r²SCAN optical spectrum in VASP, 4 runs (97 to 102 atoms): 439 to 636 s each on 16 vCPUs (AMD EPYC, Intel Xeon)."]}